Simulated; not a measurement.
{"formula": "K2LiGaF6", "space_group": "Fm-3m", "property": "point defect", "of": {"defect": "interstitial Ga"}, "method": {"name": "r²SCAN supercell at one k-point, searched from several starting structures in PBEsol, relaxed in VASP, given its energies by single points in our DFT code, corrected for its size, and set against HSE06's band edges", "program": "VASP 6.6.1 for the supercells' structures, with our DFT code for their energies, our DFT code for the band edges and the permittivity, and pydefect 0.10.1 for the correction", "known_error": "This sort of defect wasn't checked systematically, but donors' levels deeper than 0.1 eV were 0.4 eV from measured ones on average, and anion vacancies' 0.6 eV; formation energies were 0.5 eV off for Schottky and Frenkel pairs, nearly all in halides, and a like calculation of neutral oxygen vacancies was 0.8 eV off. All those tests but the oxygen vacancies' had VASP's energies for the supercells, and not our DFT code's. The cells weren't relaxed again in our DFT code, which would usually change the energies only slightly."}, "notes": ["The remaining notes are on the crystal's structure and ground state.", "The gap of a halide in r²SCAN is typically 25 to 35% too narrow, by our tests."], "caution": "Some of these results are doubtful; see the notes after them.", "structure": {"cell": {"a": 7.926}, "sites": [["K", "8c", 0.25, 0.25, 0.25], ["Li", "4a", 0, 0, 0], ["Ga", "4b", 0.5, 0.5, 0.5], ["F", "24e", 0.2604, 0, 0]], "relaxed_in": "r²SCAN", "starting_structure": "a calculated one from the Materials Project"}, "values": {"host_band_gap_eV": 9.03, "stable_charges": [3, 1, -1], "further_charges_may_be_stable": true, "transition_levels": [{"charges": "+3/+1", "above_valence_band_eV": 5.51, "below_conduction_band_eV": 3.52}, {"charges": "+1/-1", "above_valence_band_eV": 6.91, "below_conduction_band_eV": 2.12}], "formation_energy_with_fermi_level_at_valence_band_top_eV": {"+3": -12.02, "+2": -6.03, "+1": -0.99, "0": 6.0, "-1": 12.83}, "formation_energy_with_fermi_level_in_mid_gap_eV": 1.53, "growth_for_these_energies": {"favours_the_defect": "most", "chemical_potentials_from_elements_at_0_K_eV": {"Ga": 0.0}, "in_equilibrium_with": ["elemental Ga"]}, "opposite_growth": {"chemical_potentials_from_elements_at_0_K_eV": {"Ga": -9.87}, "in_equilibrium_with": ["F₂ gas at 1000 K and 1 bar", "solid LiF from the Materials Project", "solid KF from the Materials Project"], "adds_to_formation_energy_eV": 9.87}}, "ground_state": {"method": "r²SCAN", "program": "our DFT code", "energy_above_hull_meV_per_atom": 0, "magnetic_order": "none"}, "notes_on_the_results": {"notes": ["Charges from +3 to −1 were calculated, in a supercell of 60 atoms whose images lie 9.7 Å apart. There, at one mean-value k-point, away from Γ, VASP relaxed 44 defect structures with PBEsol, and then, with r²SCAN, the best at each charge that the defect held. A relaxation stops, often at its first step in the second functional, once it is predicted to gain under 4 meV more in the first or 8 meV in the second, and that gain is counted. One that runs out of steps may have up to 50 meV left. The size correction (after Kumagai and Oba) uses a static permittivity of 7.3.", "Aligned by the mean electrostatic potential, HSE06's valence-band top lies 1.11 eV below r²SCAN's, and its conduction-band bottom 0.34 eV above r²SCAN's, whose gap is 7.58 eV with the supercell's settings. Unless it is said below, a deep level stays put while those edges move, so its depth changes by that edge's shift.", "The formation energies and levels are from single points in our DFT code with r²SCAN, at the same k-point, on the structures that VASP relaxed: the perfect cell's and the defect's at charges of +3, +2, +1, 0 and −1. The elements' energies are our DFT code's too, as the chemical potentials are. The structures, the spins, the orbitals that decide which states count and the relaxation that follows a capture are VASP's. So are r²SCAN's own gap and band edges above.", "The level (+3/+1) takes more than one electron at once (negative U), and there the charge +2 lies 0.47 eV higher. The level (+1/−1) takes more than one electron at once, but there the charge 0 lies 0.08 eV higher, so near that a negative U isn't shown.", "At a charge of +3, it has 6 F at 1.87 to 1.93 Å, and one Li atom has moved 2.9 Å away from it. At a charge of +1, it has 6 F at 2.22 to 2.32 Å, and one Li atom has moved 3.2 Å away from it. At a charge of −1, it has 2 F at 2.01 to 2.10 Å and 1 Ga at 2.31 Å, and one K atom has moved 1.0 Å away from it.", "At a charge of +1 the defect can capture a hole from the valence-band top, which frees 5.04 eV. Its luminescence isn't settled, since the runs of the two charges have the added atom or a neighbour in quite different places, which may be other forms, or only other sites of the same kind, so these numbers are only for information. The atoms then move, and give 2.15 eV to phonons, so the emission peaks at 2.89 eV. Of that relaxation, 0.73 eV is the correction for the cell's size, mostly for the ions' polarisation beyond it. The motion and its forces are only those within the cell. By the forces that set off that motion, the phonons' mean energy is 55 meV, and so the Huang–Rhys factor is 39. That makes the band 0.81 eV wide at half its height in the cold, and 0.91 eV at 300 K. The two states' parabolas cross 0.97 eV up, which is the classical barrier to capture without light. Any error in HSE06's gap passes into these energies. This capture is at the level (+2/+1), 5.04 eV above the valence-band top and 3.98 eV below the conduction-band bottom. That isn't among the levels above, since the state at a charge of +2 misses being stable by 0.47 eV where it comes nearest. In that state, with one unpaired electron and 55% of the atoms' spin on one Ga, it has 6 F at 2.02 to 2.14 Å, and one Li atom has moved 3.0 Å away from it. The atoms' path between the two charges isn't known, so the phonons' energy, the Huang–Rhys factor and the barrier can't be trusted. The hole is taken from its band's edge, though by this method it first traps itself in this crystal, by 1.59 eV, which would lower the zero-phonon line by as much. In our tests in GaN, this method's emission peaks were 0.15 to 0.9 eV too low.", "At charges of +3, +1 and −1, 21 of the structures began with this Ga exchanged with a nearby K or Li. Low-lying results were relaxed at neighbouring charges too. At least one of those runs didn't settle, or rearranged the whole cell, and is left out. The promising ones were relaxed with r²SCAN too, and were to count only where they lay over 0.05 eV below the best other structure. In VASP's runs with r²SCAN, those led to a lower structure than the rest of the search did, by 0.07 eV at +3, 0.40 eV at +1 and 0.08 eV at −1. At +3 and +1 this Ga has taken the place of one Li, and lies 0.04 Å from that site. So the defect is there really Ga on Li's site, with an interstitial Li 2.95 to 3.28 Å away. At +3 that Li has 4 F at 1.78 to 1.95 Å. At −1 this Ga shares a site with one F, 2.01 Å away. No barrier between the forms was calculated, so a higher one may persist, with other levels. Not every stable charge has that form, and a level between two forms holds only in equilibrium, since the atoms have to change places. At +3 two structures with this Ga on Li's site are about equally low, so which of them the defect takes is uncertain. At 0 a structure with this Ga on F's site and one with it as an ordinary interstitial are about equally low, so which of them the defect takes is uncertain. At −1 a structure with this Ga sharing F's site and one with it as an ordinary interstitial are about equally low, so which of them the defect takes is uncertain. Once this Ga has the site of one K or Li, and that atom lies about 3.8 to 4.4 Å away or more, the two are taken as separate defects, and aren't counted here. Those may together cost less.", "Where this defect's charge is +3, +2 or +1, an atom has left its site, or a carrier lies some way off, so the defect has no clear centre. The size correction's point charge is then put at whichever of several places, among the defect's parts, makes the correction largest. One point charge describes so extended a defect only roughly, so those energies and their levels are less sure.", "F₂ is taken as no richer than at 1000 K and 1 bar, and all else is at 0 K. With the Fermi level less than 4.01 eV above the valence-band top its energy is below zero, so it would form until it had pushed the Fermi level back.", "The size correction reaches 3.0 eV, so the energy at a charge of +3 and +2 is less sure. Each charge's spin was chosen at a k-point that splits degenerate levels, and in PBEsol unless another came close there, so a higher one may be the true one. Only its likeliest places were calculated, so a lower one may have been missed. Only the nearest neighbours are listed, so longer bonds may be left out. HSE06 often makes so wide a gap too narrow, by a few tenths of an eV or, in the widest, by over 2 eV, so levels may lie further from one edge or both than is given, and one just inside the true gap may be missed. The edges' error also passes into the formation energies of charged states, and of those with a shallow or localised carrier."]}, "run_times": {"this_property": ["Our DFT code, r²SCAN single point, 7 runs: from 4 s (10 atoms, 4×4×4 k-mesh) to 41 s (61 atoms, 1 k-point, spin-polarised) on 4 vCPUs (Intel Xeon), summing to 2.9 min.", "Our DFT code, HSE06 single point (10 atoms, 4×4×4 k-mesh): 14 s on 16 vCPUs (Intel Xeon).", "Our DFT code, r²SCAN single point with band energies (10 atoms, 5×5×5 k-mesh, bands at 4 k-points): 8 s on 4 vCPUs (Intel Xeon).", "Our DFT code, r²SCAN DFPT Γ-point phonons, permittivity and Born charges with their ground state (10 atoms, 4×4×4 k-mesh, further k-points of its own for the field's response): 56 s on 4 vCPUs (Intel Xeon).", "pydefect, finite-size charge corrections, 49 runs: 1 to 4 s each on 4 vCPUs, summing to 2.0 min.", "Its runs, timed or not, include those on the perfect crystal, and any on an element, but not those behind its hull of competing phases."]}}